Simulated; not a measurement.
{"formula": "Ga4TiO8", "space_group": "C2/m", "property": "point defect", "of": {"defect": "interstitial Ti"}, "method": {"name": "HSE06 supercell at one k-point, with the atoms held where r²SCAN left them after a search in PBEsol, and corrected for its size", "program": "VASP 6.6.1, with our DFT code for the band gap and the permittivities, and pydefect 0.10.1 for the correction"}, "notes": ["Charges from +4 to +2 were calculated, in a supercell of 65 atoms whose images lie 9.5 Å apart. There, at one mean-value k-point, away from Γ, VASP relaxed nine defect structures with PBEsol, and then, with r²SCAN, the best at each charge that the defect held. A relaxation stops, often at its first step in the second functional, once it is predicted to gain under 4 meV more in the first or 8 meV in the second, and that gain is counted. One that runs out of steps may have up to 50 meV left. The size correction (after Kumagai and Oba) uses a static permittivity of 10 to 79 by axis.", "Where Ti has a partly filled d or f shell, its levels are less sure, since its structures and spins come from semilocal functionals, and a hybrid too can misplace such a shell.", "Each charge's spin was chosen at a k-point that splits degenerate levels, and in PBEsol unless another came close there, so a higher one may be the true one. Only its likeliest places were calculated, so a lower one may have been missed. Only the nearest neighbours are listed, so longer bonds may be left out.", "In such a compound of Ti, HSE06's gap may be too wide as well as too narrow, and the levels' depths err with it.", "The remaining notes are on the crystal's structure and ground state.", "The gap in r²SCAN is typically 20 to 30% too narrow, by our tests."], "caution": "Some of these results are doubtful; see the notes after them.", "structure": {"cell": {"a": 12.234, "b": 3.023, "c": 9.495, "beta": 124.29}, "sites": [["Ga", "4i", 0.2402, 0, 0.6362], ["Ga", "4i", 0.4642, 0, 0.2877], ["Ti", "2a", 0, 0, 0], ["O", "4i", 0.1076, 0, 0.6891], ["O", "4i", 0.1657, 0, 0.2202], ["O", "4i", 0.3547, 0, 0.5406], ["O", "4i", 0.4428, 0, 0.0794]], "relaxed_in": "r²SCAN", "starting_structure": "a calculated one from the Materials Project"}, "values": {"host_band_gap_eV": 4.26, "stable_charges": null, "transition_levels": [{"charges": "+4/+3", "above_valence_band_eV": 1.96, "below_conduction_band_eV": 2.3}, {"charges": "+3/+2", "above_valence_band_eV": 3.53, "below_conduction_band_eV": 0.73}, {"charges": "+2/+1", "above_valence_band_eV": null, "below_conduction_band_eV": null}, {"charges": "+1/0", "above_valence_band_eV": null, "below_conduction_band_eV": null}]}, "ground_state": {"method": "r²SCAN", "program": "our DFT code", "energy_above_hull_meV_per_atom": 5, "magnetic_order": "none"}, "notes_on_the_results": {"notes": ["VASP then ran HSE06 on three of the defect's structures and on the perfect cell, with the atoms held. Those are the states that were stable in r²SCAN or might become so, with any other spin that lay lowest in PBEsol but that neither of the two could hold, and the hybrid hasn't tested any other charge. The valence-band top is the perfect cell's highest level, moved by r²SCAN's step from its k-point to the true top, and the gap of 4.3 eV is HSE06's by our DFT code.", "As the Fermi level rises through the gap, the defect's charge seems to go from +4 to +3, then +2, then +1, then 0. (+4/+3) lies 1.96 eV above the valence-band top and 2.30 eV below the conduction-band bottom. (+3/+2) lies 3.53 eV above the valence-band top and 0.73 eV below the conduction-band bottom. (+2/+1) isn't settled: at a charge of +1, a further electron may well be held like the one before it, but this method can't show by how much. (+1/0) isn't settled: at a charge of +1, a further electron may well be held like the one before it, but this method can't show by how much. It isn't known whether the defect can turn negative.", "Counting from the valence-band top, the study from r²SCAN's energies, in the same gap, has (+4/+3) at 2.42 eV; (+3/+2) at 3.28 eV; (+2/+1) not settled; (+1/0) not settled. Not all of that study's levels are settled.", "At a charge of +4, it has 4 O at 1.94 to 2.04 Å. At a charge of +3, with one unpaired electron and 95% of the atoms' spin on one Ti, it has 7 O at 2.04 to 2.47 Å. At a charge of +2, with two unpaired electrons and 49% of the atoms' spin on one Ti, it has 7 O at 2.04 to 2.48 Å.", "At a charge of +2, HSE06 leaves a force of 1.0 eV/Å, net of any in the perfect cell, on an atom, so that state might gain up to some tenths of an eV by relaxing."], "on_the_method": {"known_error": "This sort of defect wasn't checked systematically, but donors' levels deeper than 0.1 eV were 0.3 eV from measured ones on average, and anion vacancies' 0.5 eV."}}, "run_times": {"this_property": ["Our DFT code, r²SCAN single point (13 atoms, 81 k-points): 9 s on 4 vCPUs (AMD EPYC).", "Our DFT code, HSE06 single point with band energies (13 atoms, 81 k-points, bands at 1 k-point): 51 s on 16 vCPUs (AMD EPYC).", "Our DFT code, r²SCAN single point with band energies (13 atoms, 135 k-points, bands at 4 k-points): 10 s on 4 vCPUs (AMD EPYC).", "Our DFT code, r²SCAN DFPT Γ-point phonons, permittivity and Born charges with their ground state (13 atoms, 81 k-points, further k-points of its own for the field's response): 31 s on 16 vCPUs (AMD EPYC).", "Our DFT code, r²SCAN DFPT Γ-point phonons with their ground state (13 atoms, 240 k-points): 30 s on 16 vCPUs (AMD EPYC).", "pydefect, finite-size charge corrections, 15 runs: 2 to 4 s each on 4 vCPUs (AMD EPYC), summing to 45 s.", "Its runs, timed or not, include those on the perfect crystal, and the semilocal search for the defect's structures."]}}